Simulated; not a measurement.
{"material": "TiRe on c-BN(110)", "family": "contacts to nitride semiconductors", "design": {"semiconductor": "c-BN", "face": "(110)", "contact": "TiRe"}, "name": "TiRe on c-BN(110)", "semiconductor": "c-BN", "semiconductor_face": "(110)", "contact": "TiRe", "contact_structure": "relaxed from COD 1523516", "contact_space_group": "Pm-3m", "spin": "none, so any magnetic order is left out", "terminating_element": null, "segregated_element": null, "method": "Periodic cells of alternating semiconductor and contact, each with two interfaces and its own orientation of the contact, which takes the strain. The learned potential PET-MAD chose each cell's endings and arrangement. Our DFT code then relaxed all but the semiconductor's middle in r²SCAN (PAW, 480 eV). A barrier joins r²SCAN's Fermi level to the bulk's HSE06 band edges through the electrostatic potential in that middle, with spin–orbit coupling in the valence edge. It and the interface energy are means of the cell's two interfaces. The interface energy is against the bulk semiconductor and the strained contact, whose strain energy is the learned potential's, at the chemical potentials given, which are in the middle of any range that is left free, and against the pure element for any added atoms. That with no reservoir has each cell at the potentials that favour it least, of those that the two crystals allow. A relaxation has settled once its forces are under 0.12 eV/Å and the next step promises under 0.03 eV, or once they are under 0.35 eV/Å and two steps have gained under 0.03 eV.", "check_against_measurements": {"summary": "This method failed its comparison with measurements on such contacts. Against published electron barriers of 13 contacts on GaN and AlN, it was 1.16 eV off (root mean square), though studies of n-type and p-type layers differ by more than that among themselves. Within one study, the difference between two contacts was 1.00 eV off, which is worse than the 0.42 eV of predicting none. AlGaN₂, BN, most compounds and interface energies are unchecked. That comparison came before the search was made to favour stoichiometric faces, and a rerun of most of its cases was still worse than predicting none. The calculated gaps of GaN and AlN are 3.15 and 5.61 eV, against a measured 3.43 (Liu et al., MRS Proceedings) and 6.02 (Physical Review B 82, 075208, 2010). So these values are this method's, and aren't known to be a real contact's.", "properties": {}}, "notes": ["with one cell, the barrier is that of the arrangement found, and another search could give a different one", "every interface is clean and at 0 K; the search lets the outer 3 to 4 Å of each crystal mix, which for a reactive metal can take up most or all of the contact, as that may be only 11 Å thick", "the search is short and can miss the lowest arrangement, and the barriers have no image lowering or band bending", "the k-mesh is shifted to leave out the zone's centre, so states at a band's very edge aren't sampled; a negative barrier means that the Fermi level lies in the band, and its size is rough", "VASP supplied the band edges' small steps from the k-mesh to the true extrema, and the spin–orbit shift", "in choosing the cells, any more or less N than a stoichiometric face has was priced at whichever end of the semiconductor's range of chemical potentials favours it least"], "electron_barrier_eV": 3.51, "hole_barrier_eV": 2.27, "hse06_band_gap_eV": 5.78, "interface_energy_J_per_m2": 3.14, "interface_energy_with_no_reservoir_J_per_m2": 3.14, "values_are": "means over the cells", "cells_without_a_result": 0, "barrier_standard_error_eV": 0.27, "barrier_standard_error_is": "from the 0.27 eV by which such a contact's cells usually scatter", "chemical_potentials_against_the_elements_eV": {"B": -1.32, "N": -1.32, "Ti": -0.44, "Re": -0.44}, "cells": [{"contact_face": "(110)", "contact_strains_percent": [0.8, 0.8], "area_angstrom2": 27.7, "formula": "B48N48Re14Ti14", "electron_barrier_eV": 3.51, "hole_barrier_eV": 2.27, "interface_energy_J_per_m2": 3.14, "k_mesh": [6, 4, 1], "largest_force_eV_per_angstrom": 0.293, "relaxation_settled": true, "thickest_mixed_layer_angstrom": 0.0, "contact_atoms": 28, "contact_atoms_over_3.6_angstrom_from_the_semiconductors": 20, "structure_from_the_learned_potential": {"lattice_angstrom": [[2.555, 3.613, 0.0], [-5.11, 3.613, 0.0], [-1.282, -0.012, 36.034]], "species": ["Re", "Re", "Ti", "Ti", "Re", "Ti", "Re", "Ti", "N", "B", "B", "B", "N", "N", "B", "N", "N", "B", "N", "B", "N", "B", "N", "B", "B", "N", "B", "N", "B", "B", "N", "N", "B", "B", "N", "B", "N", "N", "N", "N", "N", "B", "B", "B", "N", "N", "N", "B", "B", "B", "N", "N", "N", "B", "B", "B", "N", "N", "N", "B", "B", "B", "N", "N", "N", "B", "B", "B", "N", "N", "N", "B", "B", "B", "N", "N", "B", "N", "B", "B", "N", "N", "N", "B", "B", "B", "N", "B", "B", "B", "N", "N", "B", "N", "N", "B", "N", "B", "N", "N", "B", "B", "B", "N", "Ti", "Re", "Ti", "Re", "Ti", "Ti", "Re", "Re", "Re", "Re", "Ti", "Ti", "Re", "Re", "Ti", "Ti", "Re", "Re", "Ti", "Ti"], "cartesian_positions_angstrom": [[-1.205, 5.687, -13.643], [1.331, 3.893, -13.63], [-3.756, 4.783, -13.676], [-1.231, 2.988, -13.645], [0.019, 2.026, -11.491], [-2.5, 6.599, -11.464], [-2.455, 3.93, -11.458], [0.032, 4.829, -11.434], [-2.565, 2.637, -9.619], [-1.348, 5.43, -9.55], [1.282, 1.861, -9.523], [-1.23, 1.871, -9.51], [0.016, 2.708, -9.512], [-2.57, 6.308, -9.477], [-2.56, 3.592, -8.312], [-1.287, 4.482, -8.31], [-3.826, 4.482, -8.316], [0.011, 3.631, -8.303], [-1.269, 0.901, -8.296], [0.003, 0.001, -8.279], [-2.554, 2.699, -7.033], [-1.279, 5.411, -7.019], [0.007, 2.71, -7.025], [1.281, 1.803, -7.021], [-1.269, 1.81, -7.014], [-2.556, 6.314, -7.004], [-2.554, 3.609, -5.749], [-1.276, 4.506, -5.747], [0.005, -0.012, -5.741], [0.004, 3.606, -5.747], [-3.832, 4.511, -5.748], [-1.273, 0.895, -5.748], [-1.276, 5.414, -4.468], [1.281, 1.805, -4.467], [-2.557, 2.707, -4.474], [-1.279, 1.801, -4.471], [-2.552, 6.321, -4.464], [-0.002, 2.706, -4.471], [-1.278, 4.517, -3.194], [-3.832, 4.517, -3.194], [-1.278, 0.903, -3.194], [-2.555, 3.613, -3.194], [-5.11, 3.613, -3.194], [0.0, 3.613, -3.194], [-2.555, 2.71, -1.916], [-2.555, 6.323, -1.916], [0.0, 2.71, -1.916], [-1.278, 5.42, -1.916], [1.278, 1.807, -1.916], [-1.278, 1.807, -1.916], [-1.278, 4.517, -0.639], [-3.832, 4.517, -0.639], [-1.278, 0.903, -0.639], [-2.555, 3.613, -0.639], [0.0, 0.0, -0.639], [0.0, 3.613, -0.639], [-2.555, 2.71, 0.639], [-2.555, 6.323, 0.639], [0.0, 2.71, 0.639], [-1.278, 5.42, 0.639], [-3.832, 5.42, 0.639], [-1.278, 1.807, 0.639], [-1.278, 4.517, 1.916], [-3.832, 4.517, 1.916], [-1.278, 0.903, 1.916], [-2.555, 3.613, 1.916], [-5.11, 3.613, 1.916], [0.0, 3.613, 1.916], [-2.555, 2.71, 3.194], [-2.555, 6.323, 3.194], [0.0, 2.71, 3.194], [-1.278, 5.42, 3.194], [1.278, 1.807, 3.194], [-1.278, 1.807, 3.194], [-1.281, 4.514, 4.467], [-3.832, 4.514, 4.47], [-2.556, 3.609, 4.467], [-1.28, 0.903, 4.474], [-0.0, 3.613, 4.465], [-0.001, 0.001, 4.465], [-2.547, 6.33, 5.746], [-0.001, 2.709, 5.746], [-2.555, 2.712, 5.75], [-1.273, 5.417, 5.74], [-1.279, 1.807, 5.749], [1.285, 1.814, 5.738], [-1.282, 4.519, 7.008], [0.006, 0.019, 7.013], [-0.007, 3.614, 7.015], [-2.556, 3.621, 7.018], [-1.284, 0.902, 7.036], [-3.827, 4.533, 7.018], [-1.272, 5.438, 8.283], [-2.542, 6.338, 8.294], [-0.011, 2.69, 8.306], [1.291, 1.845, 8.296], [-2.552, 2.7, 8.32], [-1.288, 1.803, 8.313], [-1.281, 4.517, 9.481], [-3.81, 4.536, 9.508], [0.053, 0.078, 9.512], [-2.542, 3.686, 9.531], [-0.06, 3.636, 9.548], [1.274, 4.462, 9.623], [1.312, 3.015, 11.433], [-1.172, 2.121, 11.464], [-1.214, 4.793, 11.47], [-3.811, 3.835, 11.492], [0.046, 1.179, 13.649], [-2.478, 2.975, 13.68], [-2.502, 5.697, 13.63], [0.073, 3.878, 13.644], [-1.216, 2.071, 15.842], [-3.765, 3.884, 15.838], [-1.215, 4.787, 15.832], [1.343, 2.975, 15.823], [0.064, 3.876, 18.016], [-2.491, 5.683, 18.019], [-2.492, 2.974, 18.023], [0.063, 1.167, 18.016], [-1.213, 2.07, 20.197], [-3.773, 3.871, 20.194], [-1.214, 4.774, 20.215], [1.338, 2.973, 20.207]]}, "structure_relaxed_in_r2scan": {"lattice_angstrom": [[2.555, 3.613, 0.0], [-5.11, 3.613, 0.0], [-1.262, -0.071, 35.996]], "species": ["Re", "Re", "Ti", "Ti", "Re", "Ti", "Re", "Ti", "N", "B", "B", "B", "N", "N", "B", "N", "N", "B", "N", "B", "N", "B", "N", "B", "B", "N", "B", "N", "B", "B", "N", "N", "B", "B", "N", "B", "N", "N", "N", "N", "N", "B", "B", "B", "N", "N", "N", "B", "B", "B", "N", "N", "N", "B", "B", "B", "N", "N", "N", "B", "B", "B", "N", "N", "N", "B", "B", "B", "N", "N", "N", "B", "B", "B", "N", "N", "B", "N", "B", "B", "N", "N", "N", "B", "B", "B", "N", "B", "B", "B", "N", "N", "B", "N", "N", "B", "N", "B", "N", "N", "B", "B", "B", "N", "Ti", "Re", "Ti", "Re", "Ti", "Ti", "Re", "Re", "Re", "Re", "Ti", "Ti", "Re", "Re", "Ti", "Ti", "Re", "Re", "Ti", "Ti"], "cartesian_positions_angstrom": [[-1.234, 5.796, -13.624], [1.305, 3.982, -13.638], [-3.775, 4.882, -13.683], [-1.254, 3.09, -13.665], [0.045, 2.128, -11.517], [-2.521, 6.723, -11.462], [-2.498, 4.024, -11.424], [0.012, 4.919, -11.458], [-2.566, 2.649, -9.638], [-1.355, 5.43, -9.556], [1.301, 1.866, -9.52], [-1.224, 1.875, -9.52], [0.024, 2.708, -9.518], [-2.562, 6.32, -9.475], [-2.558, 3.6, -8.315], [-1.283, 4.498, -8.313], [-3.824, 4.495, -8.314], [0.012, 3.645, -8.306], [-1.27, 0.914, -8.304], [0.004, 0.011, -8.292], [-2.555, 2.698, -7.036], [-1.284, 5.419, -7.025], [0.008, 2.715, -7.027], [1.284, 1.811, -7.026], [-1.27, 1.816, -7.021], [-2.555, 6.327, -7.003], [-2.554, 3.61, -5.753], [-1.278, 4.514, -5.752], [0.004, -0.0, -5.742], [0.006, 3.615, -5.751], [-3.828, 4.516, -5.752], [-1.272, 0.906, -5.747], [-1.281, 5.417, -4.47], [1.28, 1.807, -4.471], [-2.56, 2.709, -4.474], [-1.28, 1.808, -4.47], [-2.554, 6.326, -4.469], [-0.001, 2.71, -4.473], [-1.278, 4.517, -3.194], [-3.832, 4.517, -3.194], [-1.278, 0.903, -3.194], [-2.555, 3.613, -3.194], [-5.11, 3.613, -3.194], [0.0, 3.613, -3.194], [-2.555, 2.71, -1.916], [-2.555, 6.323, -1.916], [0.0, 2.71, -1.916], [-1.278, 5.42, -1.916], [1.278, 1.807, -1.916], [-1.278, 1.807, -1.916], [-1.278, 4.517, -0.639], [-3.832, 4.517, -0.639], [-1.278, 0.903, -0.639], [-2.555, 3.613, -0.639], [0.0, 0.0, -0.639], [0.0, 3.613, -0.639], [-2.555, 2.71, 0.639], [-2.555, 6.323, 0.639], [0.0, 2.71, 0.639], [-1.278, 5.42, 0.639], [-3.832, 5.42, 0.639], [-1.278, 1.807, 0.639], [-1.278, 4.517, 1.916], [-3.832, 4.517, 1.916], [-1.278, 0.903, 1.916], [-2.555, 3.613, 1.916], [-5.11, 3.613, 1.916], [0.0, 3.613, 1.916], [-2.555, 2.71, 3.194], [-2.555, 6.323, 3.194], [0.0, 2.71, 3.194], [-1.278, 5.42, 3.194], [1.278, 1.807, 3.194], [-1.278, 1.807, 3.194], [-1.28, 4.516, 4.467], [-3.833, 4.507, 4.466], [-2.553, 3.608, 4.472], [-1.284, 0.896, 4.471], [-0.006, 3.608, 4.471], [-0.004, -0.002, 4.47], [-2.542, 6.32, 5.746], [0.006, 2.694, 5.746], [-2.546, 2.693, 5.745], [-1.271, 5.408, 5.746], [-1.271, 1.791, 5.753], [1.291, 1.8, 5.744], [-1.281, 4.507, 7.007], [0.013, 0.002, 7.023], [-0.009, 3.6, 7.018], [-2.548, 3.6, 7.019], [-1.278, 0.877, 7.036], [-3.817, 4.514, 7.023], [-1.272, 5.42, 8.294], [-2.542, 6.324, 8.304], [-0.009, 2.678, 8.306], [1.291, 1.834, 8.3], [-2.544, 2.678, 8.316], [-1.281, 1.778, 8.317], [-1.283, 4.499, 9.476], [-3.804, 4.504, 9.513], [0.053, 0.056, 9.522], [-2.528, 3.658, 9.524], [-0.076, 3.605, 9.555], [1.266, 4.443, 9.643], [1.293, 3.076, 11.455], [-1.218, 2.184, 11.432], [-1.238, 4.88, 11.466], [-3.784, 3.901, 11.518], [0.029, 1.235, 13.668], [-2.493, 3.028, 13.686], [-2.522, 5.742, 13.639], [0.05, 3.941, 13.627], [-1.224, 2.115, 15.836], [-3.771, 3.935, 15.83], [-1.221, 4.832, 15.824], [1.336, 3.022, 15.839], [0.062, 3.919, 17.997], [-2.492, 5.726, 18.002], [-2.492, 3.013, 18.004], [0.063, 1.207, 17.996], [-1.212, 2.116, 20.17], [-3.774, 3.909, 20.163], [-1.215, 4.817, 20.16], [1.338, 3.014, 20.175]]}}], "run_times": ["structure search with the learned potential PET-MAD, 2 runs (124 to 164 atoms): 467 to 1,061 s each on 16 vCPUs (AMD EPYC, Intel Xeon).", "r²SCAN relaxation in our DFT code (124 atoms): 171 s on 16 vCPUs (Intel Xeon).", "r²SCAN single point in our DFT code (124 atoms): 364 s on 16 vCPUs (Intel Xeon)."]}